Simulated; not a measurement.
{"formula": "KClO3", "space_group": "P2_1/m", "property": "relaxed structure and ground state", "method": {"name": "vdW-DF3-opt2", "program": "VASP 6.6.1", "in_general": "The crystal is relaxed with density functional theory in VASP, a plane-wave PAW code, using vdW-DF3-opt2, a nonlocal van der Waals functional, with spin. DFT starts from a learned potential's guess (PET-MAD or PET-OMat) where that lies near the starting structure, and from the starting structure too where the guess goes far. A few collinear magnetic orders are tried wherever a moment survives, and the relaxation keeps the starting symmetry unless such an order lowers it. All this is at 0 K, for perfectly ordered crystals, without zero-point energy, spin–orbit coupling or a Hubbard U. VASP gives the energies, forces and stresses, and our own optimiser moves the atoms and the cell, with the stress corrected for the finite cutoff."}, "structure": {"cell": {"a": 4.624, "b": 5.553, "c": 6.862, "beta": 108.18}, "sites": [["K", "2e", 0.1488, 0.25, 0.2923], ["Cl", "2e", 0.4501, 0.25, 0.8282], ["O", "2e", 0.7927, 0.25, 0.8825], ["O", "4f", 0.3386, 0.0319, 0.6946]], "relaxed_in": "vdW-DF3-opt2", "starting_structure": "a measured one from the Crystallography Open Database", "before_relaxation": {"space_group": "P2_1/m", "cell": {"a": 4.63, "b": 5.568, "c": 6.968, "beta": 108.37}, "sites": [["K", "2e", 0.1469, 0.25, 0.2914], ["Cl", "2e", 0.4465, 0.25, 0.8255], ["O", "2e", 0.7844, 0.25, 0.8835], ["O", "4f", 0.3399, 0.0361, 0.6943]]}}, "values": {"volume_Å3_per_atom": 16.74, "density_g_per_cm3": 2.43, "formation_energy_eV_per_atom": -0.867, "band_gap_eV": 5.3, "least_direct_gap_eV": 5.3, "magnetic_order": "none"}, "measured": ["Measured at an unlisted temperature: a = 4.630 Å, b = 5.568 Å, c = 6.968 Å and β = 108.37° (Acta Crystallographica B 37, 913, 1981; COD 2106873). The relaxed volume is 1.8% smaller. In the measured cell, the relaxed fractional coordinates put every atom within 0.05 Å of its measured place."], "notes_on_the_results": {"notes": ["Relaxed KClO₃: space group P2_1/m, 10 atoms in the primitive cell, 16.74 Å³ per atom, 2.43 g/cm³", "Neighbours: K has 9 O at 2.77 to 3.07 Å. Cl has 3 O at 1.51 Å. O1 has 1 Cl at 1.51 Å and 3 K (1 at 2.78 and 2 at 3.07 Å). O2 has 1 Cl at 1.51 Å and 3 K (1 at 2.77, 1 at 2.82 and 1 at 2.89 Å).", "Formation energy: −0.867 eV per atom, from bcc K (space group Im-3m), Cl₂ molecules and O₂ molecules.", "Magnetism: no moments survive from a start with parallel spins.", "Band gap (vdW-DF3-opt2): 5.30 eV, direct, at a point near k = (0.5, 0.28, −0.49). Here k is in the reciprocal axes of the conventional cell."]}, "run_times": {"this_calculation": ["VASP, vdW-DF3-opt2 single point, 2 runs (10 atoms): 43 s (30 k-points, spin-polarised, light settings) and 85 s (144 k-points) on 16 vCPUs.", "The learned potential PET-OMat, finite-difference Hessian to precondition DFT's relaxation (10 atoms): 15 s on 4 vCPUs (AMD EPYC).", "VASP, vdW-DF3-opt2 relaxation (10 atoms, 30 k-points, 6 steps): 2.9 min on 16 vCPUs (Intel Xeon).", "VASP, vdW-DF3-opt2 single point with band energies (10 atoms, 60 k-points, bands at 200 k-points): 2.5 min on 16 vCPUs (Intel Xeon).", "Together these used 2.0 vCPU-hours."]}}